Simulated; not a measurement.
{"formula": "Pd6PtCu5", "space_group": "Cmmm", "property": "plasma frequency and Fermi velocity", "method": {"name": "r²SCAN", "program": "The DFT code and BoltzTraP2 26.3.1", "known_error": "In our tests on 28 metals, its plasma frequencies missed the measured ones by 13% in the median and were mostly too high, most of all in the magnets Fe and FeSn, at 1.7 and 2.6 times the measured."}, "notes": ["BoltzTraP2 interpolated the bands from 4113 irreducible k-points. The sums over the Fermi surface are at 300 K, without spin–orbit coupling. The plasma frequency is Drude's, unscreened. All electrons are taken to have one mean free path λ, which isn't calculated. Correlations that make electrons heavier are left out."], "structure": {"cell": {"a": 3.851, "b": 11.628, "c": 7.295}, "sites": [["Pd", "4k", 0, 0, 0.2598], ["Pd", "8n", 0, 0.3316, 0.2562], ["Pt", "2b", 0.5, 0, 0], ["Cu", "2c", 0.5, 0, 0.5], ["Cu", "4i", 0, 0.1665, 0], ["Cu", "4j", 0, 0.1671, 0.5]], "relaxed_in": "r²SCAN", "starting_structure": "a calculated one from the Alexandria database"}, "values": {"plasma_frequency_eV": 4.69, "rms_fermi_velocity_1e5_m_per_s": 4.01, "resistivity_times_mean_free_path_1e-16_ohm_m2": 10.4, "lowest_plasma_frequency_eV": 4.15, "highest_plasma_frequency_eV": 4.99, "resistivity_times_mean_free_path_along_best_axis_1e-16_ohm_m2": 9.14, "resistivity_times_mean_free_path_along_worst_axis_1e-16_ohm_m2": 13.0}, "ground_state": {"method": "r²SCAN", "program": "dft", "energy_above_hull_meV_per_atom": 22, "magnetic_order": "none"}, "notes_on_the_results": {"notes": ["The plasma frequency is 4.99 eV along a, 4.88 along b and 4.15 along c, with a root mean square of 4.69. On their own k-mesh, these sums have 0.71 states per eV and atom at the Fermi level.", "The resistivity times λ is 9.14 × 10⁻¹⁶ Ω m² along a, 9.83 along b and 13.0 along c, with a harmonic mean of 10.4."]}, "run_times": {"this_property": ["r²SCAN single point with band energies, 17 runs (12 atoms, 300 k-points): from 13 s (bands at 228 k-points) to 45 s (bands at 588 k-points) on 16 vCPUs, summing to 8.8 min.", "BoltzTraP2, band interpolation and Boltzmann transport, 4 runs (12 atoms, 12 bands): from 7 s (228 irreducible k-points) to 20 s (1,463 irreducible k-points) on 4 vCPUs (AMD EPYC), summing to 51 s.", "BoltzTraP2, band interpolation and Boltzmann transport (12 atoms, 12 bands, 4,113 irreducible k-points): 68 s on 32 vCPUs (Intel Xeon).", "Together these used 3.0 vCPU-hours."]}}